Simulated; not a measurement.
{"formula": "Y8RhAu2", "space_group": "C2/m", "property": "electric field gradients and quadrupole couplings", "method": {"name": "r²SCAN", "program": "dft", "known_error": "These runs use the DFT code's usual PAW data, as the ground state did."}, "notes": ["The gradients are for atoms at rest. Vzz is the tensor's principal value of largest size. A coupling is the size of eQVzz/h, for the isotope's tabulated quadrupole moment Q (Stone, IAEA, INDC(NDS)-0833, 2021). A site's number counts its element's sites in the structure's order.", "Spin–orbit coupling is left out, which can move the gradients at and beside Au. In our tests it moved some heavy elements' by next to nothing, and Bi's in Bi₂Se₃ by over half.", "The gradients are those of the magnetic state, whose order, uneven filling of the orbitals or slight distortion can give a site a gradient or an asymmetry that the structure's symmetry forbids. Where it makes a site's atoms differ, the largest is given. An NQR line leaves out the hyperfine field of that order, which would split it."], "caution": "Some of these results are doubtful; see the notes after them.", "structure": {"cell": {"a": 17.551, "b": 5.142, "c": 6.808, "beta": 106.41}, "sites": [["Y", "4i", 0.0894, 0, 0.435], ["Y", "4i", 0.1621, 0, 0.9672], ["Y", "4i", 0.2984, 0, 0.6841], ["Y", "4i", 0.469, 0, 0.2091], ["Rh", "2a", 0, 0, 0], ["Au", "4i", 0.3131, 0, 0.2772]], "relaxed_in": "r²SCAN", "starting_structure": "a calculated one from the Alexandria database"}, "values": {"sites": {"Y1": {"Vzz_1e21_V_per_m2": -4.82, "asymmetry": 0.24}, "Y2": {"Vzz_1e21_V_per_m2": -4.17, "asymmetry": 0.08}, "Y3": {"Vzz_1e21_V_per_m2": -2.2, "asymmetry": 0.0}, "Y4": {"Vzz_1e21_V_per_m2": 3.87, "asymmetry": 0.6}, "Rh": {"Vzz_1e21_V_per_m2": -4.45, "asymmetry": 0.41}, "Au": {"Vzz_1e21_V_per_m2": -20.6, "asymmetry": 0.59, "Vzz_axis": "along b", "isotope": "197Au", "quadrupole_coupling_size_MHz": 272, "highest_NQR_line_MHz": 144}}}, "ground_state": {"method": "r²SCAN", "program": "dft", "energy_above_hull_meV_per_atom": 55, "magnetic_order": "ferromagnetic", "kind_of_order_is_decided_in_this_method": false}, "notes_on_the_results": {"notes": ["By Löwdin's projections in the DFT code, Au's d orbitals hold 9.50 electrons, and dxy + dx²−y² − (dxz + dyz)/2 − dz² is 0.00, with z along the axis of Vzz. These counts move charge from anions to cations, so they compare only between sites with like neighbours, and to about 0.03 electron. A positive imbalance makes Vzz more positive, but uneven p orbitals, which aren't counted, often outweigh it.", "The gradient at Au is less sure than the known error says. Those of linear gold(I) were 11 to 38% too small, and those of square-planar gold(III) up to 1.9 mm/s off, most of all where the measured one is near zero.", "At Y1, Y2, Y3, Y4 and Rh, a coarser mesh of k-points may change the gradient by up to a quarter, or by 0.04 × 10²¹ V/m² where it is small.", "The remaining notes are on the crystal's structure and ground state.", "The magnetic order is undecided, since the lowest states are too close to rank with confidence. DFT often gives a metal weak moments that the real one lacks, so this one's may not be real."]}, "run_times": {"this_property": ["r²SCAN single point with electric field gradients (11 atoms, 800 k-points, spin-polarised): 3.8 min on 16 vCPUs (Intel Xeon).", "r²SCAN single point with electric field gradients on a coarser k-mesh as a check (11 atoms, 320 k-points, spin-polarised): 2.7 min on 16 vCPUs (Intel Xeon).", "r²SCAN single point (11 atoms, 384 k-points, spin-polarised): 1.8 min on 16 vCPUs (AMD EPYC).", "Together these used 2.2 vCPU-hours."]}}